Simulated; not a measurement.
{"formula": "SrSi7P10", "space_group": "P1", "property": "self-trapping of a carrier as a small polaron", "of": {"carrier": "electron"}, "method": {"name": "r²SCAN supercell at one k-point, searched from several distortions in PBEsol, with the carrier's self-interaction avoided by taking its energy from an orbital of the distorted, neutral cell and its forces from a run with a twentieth of it", "program": "VASP 6.6.1, with our DFT code for the permittivities", "known_error": "In 34 cases in oxides and halides, of which only three were free holes, it agreed with measurement on whether a carrier traps itself."}, "notes": ["Only a few of the crystal's bonds and sites were distorted, so a trap elsewhere isn't ruled out."], "structure": {"cell": {"a": 6.185, "b": 8.095, "c": 8.193, "alpha": 106.77, "beta": 99.14, "gamma": 105.19}, "sites": [["Sr", "1a", -0.0001, 0.0031, 0.0009], ["Si", "1a", 0.0431, 0.8233, 0.4481], ["Si", "1a", 0.2342, 0.5837, 0.0865], ["Si", "1a", 0.4197, 0.2963, 0.7406], ["Si", "1a", 0.4875, 0.6384, 0.5226], ["Si", "1a", 0.5702, 0.0096, 0.363], ["Si", "1a", 0.6662, 0.3803, 0.1713], ["Si", "1a", 0.9501, 0.4617, 0.6196], ["P", "1a", 0.1027, 0.3513, 0.8182], ["P", "1a", 0.2136, 0.7252, 0.6468], ["P", "1a", 0.28, 0.092, 0.4569], ["P", "1a", 0.3508, 0.4269, 0.2509], ["P", "1a", 0.443, 0.8462, 0.081], ["P", "1a", 0.5452, 0.1608, 0.9139], ["P", "1a", 0.6722, 0.5546, 0.7285], ["P", "1a", 0.7579, 0.9046, 0.5586], ["P", "1a", 0.8392, 0.2518, 0.3473], ["P", "1a", 0.9161, 0.6389, 0.1644]], "relaxed_in": "r²SCAN", "starting_structure": "a calculated one from the Open Quantum Materials Database"}, "values": {"trapping_energy_eV": 0.0}, "ground_state": {"method": "r²SCAN", "program": "our DFT code", "energy_above_hull_meV_per_atom": 0, "magnetic_order": "none"}, "notes_on_the_results": {"notes": ["The supercell has 54 atoms, and its images lie 9.5 Å apart. In that cell, at one mean-value k-point, away from Γ, VASP relaxed four starting distortions with PBEsol, in which none bound the electron, and then the likeliest of them with r²SCAN. In r²SCAN, at that k-point, the undistorted cell's lowest empty orbital is 50% on P, 41% on Si and 9% on Sr, counting only what lies within spheres about the atoms, which would miss much of it if it is s-like.", "No self-trapped electron was found. From the likeliest starting structure it spread too far to count as localised in both functionals, even when the forces that it exerts on the atoms were artificially increased. So the trapping energy is given as 0. A large polaron, wider than the cell, isn't ruled out.", "A starting distortion around a single atom was calculated for Si, and for no other element. A lower state may have been missed, since the starting structures covered three of the seven sites of Si.", "The remaining notes are on the crystal's structure and ground state.", "At its size, the gap in r²SCAN is typically 20 to 40% too narrow, by our tests, and can be under half the real one."]}, "run_times": {"this_property": ["Our DFT code, r²SCAN single point (18 atoms, 36 k-points): 31 s on 4 vCPUs (AMD EPYC).", "Our DFT code, r²SCAN DFPT Γ-point phonons, permittivity and Born charges with their ground state (18 atoms, 80 k-points, further k-points of its own for the field's response): 3.3 min on 16 vCPUs (AMD EPYC)."]}}